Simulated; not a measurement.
{"formula": "ZrW2O8", "space_group": "P2_13", "property": "relaxed structure and ground state", "method": {"name": "revPBE", "program": "dft", "in_general": "The crystal is relaxed with density functional theory in a plane-wave PAW code, using revPBE, a GGA functional, with spin. DFT starts from a learned potential's guess (PET-MAD or PET-OMat) where that lies near the starting structure, and from the starting structure too where the guess goes far. A few collinear magnetic orders are tried wherever a moment survives, and the relaxation keeps the starting symmetry unless such an order lowers it. All this is at 0 K, for perfectly ordered crystals, without zero-point energy, spin–orbit coupling, a Hubbard U or long-range dispersion forces."}, "values": {"volume_Å3_per_atom": 18.54, "density_g_per_cm3": 4.78, "formation_energy_eV_per_atom": -2.413, "band_gap_eV": 3.68, "least_direct_gap_eV": 3.75, "magnetic_order": "none"}, "structure": {"cell": {"a": 9.344}, "sites": [["Zr", "4a", 0.2502, 0.2502, 0.2502], ["W", "4a", 0.5904, 0.5904, 0.5904], ["W", "4a", 0.8552, 0.8552, 0.8552], ["O", "4a", 0.484, 0.484, 0.484], ["O", "4a", 0.7474, 0.7474, 0.7474], ["O", "12b", 0.0407, 0.8113, 0.8204], ["O", "12b", 0.0437, 0.3024, 0.1847]], "relaxed_in": "revPBE", "starting_structure": "a measured one from the Crystallography Open Database", "before_relaxation": {"space_group": "P2_13", "cell": {"a": 9.155}, "sites": [["Zr", "4a", 0.2515, 0.2515, 0.2515], ["W", "4a", 0.5913, 0.5913, 0.5913], ["W", "4a", 0.8509, 0.8509, 0.8509], ["O", "4a", 0.4833, 0.4833, 0.4833], ["O", "4a", 0.7414, 0.7414, 0.7414], ["O", "12b", 0.0381, 0.8058, 0.82], ["O", "12b", 0.0427, 0.3026, 0.1883]]}}, "measured": ["Measured at an unlisted temperature: a = 9.155 Å (Acta Crystallographica C 51, 2210, 1995; COD 1000396). The relaxed volume is 6.3% larger. In the measured cell, the relaxed fractional coordinates put every atom within 0.10 Å of its measured place."], "notes_on_the_results": {"notes": ["Relaxed ZrW₂O₈: space group P2_13, 44 atoms in the primitive cell, 18.54 Å³ per atom, 4.78 g/cm³", "Neighbours: Zr has 6 O (3 at 2.08 and 3 at 2.14 Å) [ZrO₆ octahedron]. W1 and W2 have 4 O at 1.72 to 1.83 Å [WO₄, with angles of 101, 109, 110 and 116°]. O1 and O2 have 1 W at 1.72 to 1.74 Å. O3 and O4 have 1 W at 1.81 to 1.83 Å and 1 Zr at 2.08 to 2.14 Å (W–O–Zr 155 to 172°). The shortest Zr–W distance is 3.82 Å.", "Formation energy: −2.413 eV per atom, from hcp Zr (space group P6_3/mmc), bcc W (space group Im-3m) and O₂ molecules.", "Magnetism: no moments survive from a start with parallel spins.", "Band gap (revPBE): 3.68 eV, indirect, from R to a point near k = (0.43, 0, 0). The least direct gap is 3.75 eV, at a point near k = (0.43, 0, 0). Here k is in the reciprocal axes of the conventional cell."]}, "run_times": {"this_calculation": ["The learned potential PET-MAD, first guess at the structure, which DFT may not use (44 atoms): 13 s on 4 vCPUs (Intel Xeon).", "revPBE single point, 2 runs (44 atoms): 34 s (54 k-points) and 39 s (3×3×3 k-mesh, spin-polarised) on 4 vCPUs (AMD EPYC).", "revPBE relaxation (44 atoms, 3×3×3 k-mesh, 7 steps): 31 s on 16 vCPUs (AMD EPYC).", "revPBE single point with band energies, 3 runs (44 atoms, 3×3×3 k-mesh): from 22 s (bands at 32 k-points) to 40 s (bands at 34 k-points) on 16 vCPUs (AMD EPYC), summing to 86 s.", "Together these used 37 vCPU-minutes."]}}